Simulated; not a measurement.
{"material": "amorphous SiO₂/largely crystalline HfO₂ with an oxide layer of 75% Ca and 25% Sc", "family": "dipole layers between amorphous silica and largely crystalline hafnia", "design": {"dopant": "Ca", "codopant": "Sc", "share": 25}, "added_cations_1e14_per_cm2": {"Ca": 5.44, "Sc": 1.81}, "method": "Learned potentials made this structure. NEP89 quenched the two films, and PET-MAD relaxed them, and then, with every mass set to 25 u, melted the middle of the stack at 5000 K, held it at 3200 K for 4.5 ps, cooled it to 1400 K in 9 ps and then to 100 K, and relaxed it. r²SCAN at 500 eV (PAW, Γ point, dipole correction) then relaxed it for up to 12 steps, towards 0.12 eV/Å. Atoms tagged 0 stayed where the potentials put them, and those tagged 2 moved as one body. The undoped stacks' and crystalline oxides' values were calculated beforehand in the DFT code, with the same PAW files. A threshold shift is the vacuum step of a blank, which is the same stack with a layer of HfO₂, less this stack's.", "check_against_measurements": "This method missed its check: for six elements, differences between mean shifts were 0.32 V off, where 0.25 was allowed and predicting no change gives 0.44. That supports a large change's direction, and not its size. The other quantities are unchecked. No measured shift was compared for Ca. Measured with Sc alone, in other stacks: −0.05 V for a whole film of its oxide, with fixed charge taken out (Adachi et al., ECS Transactions 11(4), 157, 2007).", "limits": "There is no silicon channel, gate metal or fixed charge, and the layer was put at the interface by hand. The potentials have no explicit long-range electrostatics. PET-MAD's energies favour large dipoles more than r²SCAN's do, so it probably exaggerates differences between layers. The slab's free faces can set its gap. The melt's height is fixed by an assumed volume for each oxide, which the added thickness mostly repeats.", "note": "This is one small glass. Its step scatters from glass to glass by 0.6 to 1.2 V, depending on the layer, so only the mean of many is a prediction. A state's shares are as the DFT code divides it among the atoms, and another division would give other shares.", "zero_of_the_shifts": "The blank only adds HfO₂ to HfO₂, which should shift nothing, yet its vacuum step lies 0.26 ± 0.05 V from that of the stack with no layer, for an unknown cause. So the zero of these shifts is unsure by about that much, and those from the blank were mostly more negative than the measured ones.", "threshold_shift_of_all_cells_V": {"mean": -0.64, "standard_error": 0.078, "cells": 128, "mean_from_the_stack_with_no_layer": -0.376}, "r2SCAN": {"vacuum_step_hafnia_less_silica_eV": -1.069, "slab_gap_eV": 4.136, "highest_filled_state_shares": {"O": 0.96, "Si": 0.0, "Hf": 0.04, "Ca": 0.0, "Sc": 0.0}, "lowest_empty_state_shares": {"O": 0.47, "Si": 0.06, "Hf": 0.04, "Ca": 0.11, "Sc": 0.32}, "threshold_shift_V": -0.456, "largest_force_left_eV_per_angstrom": 0.068, "dopants": {"Ca": {"effective_coordination_number": 4.67, "oxygen_bond_angstrom": 2.341, "share_of_its_oxygens_on_Si": 0.71, "share_of_its_oxygens_on_Hf": 0.43}, "Sc": {"effective_coordination_number": 4.06, "oxygen_bond_angstrom": 2.019, "share_of_its_oxygens_on_Si": 0.78, "share_of_its_oxygens_on_Hf": 0.22}}, "Si_O_Si_bridges": 40, "oxygens_on_one_Si": 17, "O_O_bonds": 0}, "structure_from_the_learned_potentials": {"cell_angstrom": [10.5, 10.5, 29.0], "elements": "O Si Si O O O Si O O O O Si O Si Si O Si Si O O O Si Si O O O O O O O O O Si O O O Si Si O O O Si O O O O Si O Si O Si O O O O Si O O Si Si O O Si Si O O Si O Si O O O Hf O O Hf O O Hf O O O Hf Hf Hf O O Hf O O Hf O O Hf O O O Hf O O O O O O Hf Hf O O O O O O O O O O O Hf Hf O O O O O O Hf Hf O O Hf O O Hf Hf Hf O O O O Hf O Hf Hf Hf Ca O O Ca Ca O Sc Ca O O O O Ca Ca Sc O O", "tags": "11011110011110101111101110110111100101000000001100000110011111001001000012212211222112212211122211111112211121121222122111212212221122222111122111111111111111111", "positions_angstrom": [[1.609, 2.722, 9.889], [1.354, 7.761, 9.429], [0.545, 3.571, 9.001], [9.096, 0.433, 12.887], [10.375, 4.453, 10.19], [7.962, 2.63, 12.02], [5.724, 10.472, 16.585], [4.433, 6.752, 5.415], [5.133, 9.379, 5.91], [8.677, 9.548, 10.597], [4.833, 5.473, 9.641], [9.76, 5.907, 10.669], [7.009, 9.418, 12.644], [8.955, 9.348, 7.051], [5.472, 9.354, 12.02], [5.259, 4.156, 5.47], [0.594, 8.0, 12.128], [8.546, 9.542, 12.198], [1.572, 8.453, 13.35], [4.967, 1.636, 10.349], [8.832, 5.204, 11.934], [8.358, 6.497, 8.305], [1.189, 8.061, 14.957], [6.422, 4.4, 12.851], [4.273, 4.805, 14.725], [4.256, 7.725, 7.852], [8.407, 6.482, 9.94], [0.494, 6.404, 11.824], [6.817, 6.023, 8.228], [5.67, 6.204, 17.846], [9.583, 8.372, 12.617], [4.773, 8.09, 12.734], [5.834, 0.525, 9.595], [9.848, 2.943, 8.027], [9.446, 10.3, 8.265], [3.426, 2.916, 12.815], [4.066, 5.213, 5.848], [3.32, 3.541, 14.348], [5.896, 3.523, 7.881], [5.955, 1.586, 5.955], [10.474, 4.151, 5.738], [6.244, 3.152, 6.335], [1.408, 8.662, 8.088], [2.59, 8.597, 5.847], [10.284, 9.016, 6.126], [8.441, 7.936, 7.625], [7.547, 4.253, 11.734], [9.778, 1.371, 10.535], [6.064, 0.06, 6.569], [7.864, 3.404, 6.148], [1.165, 8.214, 6.555], [2.559, 4.74, 5.401], [1.379, 4.453, 7.904], [7.389, 1.002, 9.519], [4.465, 0.065, 12.564], [1.242, 4.994, 6.352], [0.971, 6.608, 6.384], [2.635, 6.77, 9.584], [9.382, 1.842, 12.063], [8.85, 0.35, 9.648], [5.64, 9.593, 10.417], [6.985, 4.146, 10.2], [9.262, 3.897, 6.813], [3.867, 6.323, 8.642], [1.236, 8.719, 10.791], [5.434, 0.229, 8.069], [4.122, 8.143, 6.254], [0.085, 6.821, 9.406], [6.134, 4.733, 8.942], [9.126, 5.378, 7.455], [7.634, 10.082, 6.412], [3.843, 5.244, 7.448], [3.652, 2.553, 17.559], [5.499, 7.66, 21.782], [5.498, 10.383, 21.589], [0.185, 2.411, 18.011], [8.999, 7.659, 21.781], [7.251, 5.174, 23.544], [2.019, 7.698, 19.457], [1.99, 1.258, 17.83], [9.001, 10.383, 21.589], [0.248, 2.733, 23.594], [8.999, 3.881, 23.171], [8.923, 4.923, 19.445], [7.293, 2.319, 18.153], [3.748, 5.174, 23.544], [8.997, 2.409, 21.781], [9.334, 6.778, 16.063], [3.748, 7.982, 23.596], [7.248, 2.732, 23.599], [9.096, 9.932, 19.377], [0.305, 1.183, 19.93], [0.771, 6.512, 15.135], [9.0, 9.13, 23.172], [0.25, 7.982, 23.595], [0.25, 10.424, 23.546], [8.959, 6.239, 17.931], [1.964, 4.844, 19.354], [7.195, 9.011, 19.726], [3.586, 2.469, 15.555], [7.27, 6.325, 19.908], [9.107, 0.976, 18.108], [0.445, 6.409, 20.028], [0.248, 5.174, 23.544], [2.0, 3.88, 23.17], [7.189, 7.569, 18.142], [3.567, 6.363, 20.009], [8.891, 3.515, 17.862], [7.249, 10.423, 23.546], [3.843, 1.111, 20.0], [7.198, 3.806, 19.656], [9.001, 5.134, 21.586], [3.727, 3.838, 19.271], [2.0, 10.382, 21.589], [5.5, 5.134, 21.588], [5.5, 2.409, 21.783], [6.958, 1.076, 19.728], [5.5, 3.88, 23.171], [7.248, 6.545, 22.07], [1.959, 6.42, 17.997], [5.071, 10.062, 15.209], [8.975, 5.019, 15.185], [2.0, 2.408, 21.781], [1.872, 3.78, 17.511], [3.749, 2.733, 23.597], [3.749, 1.294, 22.072], [5.506, 4.934, 19.328], [7.25, 7.982, 23.598], [1.998, 5.134, 21.587], [1.999, 9.13, 23.171], [0.221, 3.841, 19.548], [3.454, 9.145, 19.314], [0.248, 6.544, 22.07], [5.5, 9.13, 23.172], [0.248, 1.294, 22.071], [1.999, 7.66, 21.779], [3.749, 10.424, 23.547], [0.632, 9.181, 19.32], [5.614, 3.377, 17.665], [2.074, 0.222, 19.505], [5.932, 9.185, 17.589], [7.248, 1.294, 22.072], [3.748, 6.545, 22.07], [5.408, 10.153, 19.472], [6.483, 5.423, 14.894], [7.468, 7.29, 15.921], [7.022, 0.948, 16.44], [2.905, 1.288, 10.98], [9.128, 0.057, 16.028], [10.341, 8.762, 15.459], [10.374, 3.624, 14.757], [2.728, 5.818, 16.047], [4.807, 0.79, 17.695], [1.782, 4.137, 14.379], [8.836, 8.841, 17.741], [10.482, 2.711, 12.831], [5.576, 2.225, 12.52], [1.553, 4.169, 11.912], [3.802, 9.17, 14.085], [10.334, 2.138, 15.987], [2.67, 8.286, 15.553]]}, "structure_after_r2SCAN": {"cell_angstrom": [10.5, 10.5, 29.0], "elements": "O Si Si O O O Si O O O O Si O Si Si O Si Si O O O Si Si O O O O O O O O O Si O O O Si Si O O O Si O O O O Si O Si O Si O O O O Si O O Si Si O O Si Si O O Si O Si O O O Hf O O Hf O O Hf O O O Hf Hf Hf O O Hf O O Hf O O Hf O O O Hf O O O O O O Hf Hf O O O O O O O O O O O Hf Hf O O O O O O Hf Hf O O Hf O O Hf Hf Hf O O O O Hf O Hf Hf Hf Ca O O Ca Ca O Sc Ca O O O O Ca Ca Sc O O", "tags": "11011110011110101111101110110111100101000000001100000110011111001001000012212211222112212211122211111112211121121222122111212212221122222111122111111111111111111", "positions_angstrom": [[1.608, 2.735, 9.888], [1.317, 7.726, 9.409], [0.545, 3.571, 9.001], [9.08, 0.408, 12.88], [10.338, 4.423, 10.184], [7.938, 2.564, 11.981], [5.511, 10.268, 16.388], [4.433, 6.752, 5.415], [5.133, 9.379, 5.91], [8.622, 9.543, 10.583], [4.83, 5.47, 9.638], [9.71, 5.866, 10.664], [6.936, 9.488, 12.638], [8.955, 9.348, 7.051], [5.436, 9.29, 11.932], [5.259, 4.156, 5.47], [0.494, 7.98, 12.09], [8.477, 9.541, 12.178], [1.479, 8.424, 13.309], [4.986, 1.6, 10.369], [8.774, 5.153, 11.917], [8.358, 6.497, 8.305], [1.116, 7.947, 14.907], [6.362, 4.278, 12.821], [4.239, 4.587, 14.685], [4.256, 7.725, 7.852], [8.39, 6.511, 9.946], [0.412, 6.386, 11.808], [6.817, 6.023, 8.228], [5.457, 5.946, 17.576], [9.491, 8.355, 12.607], [4.779, 7.974, 12.582], [5.855, 0.517, 9.587], [9.848, 2.943, 8.027], [9.446, 10.3, 8.265], [3.363, 2.793, 12.734], [4.066, 5.213, 5.848], [3.237, 3.383, 14.274], [5.896, 3.523, 7.881], [5.955, 1.586, 5.955], [10.474, 4.151, 5.738], [6.244, 3.152, 6.335], [1.408, 8.662, 8.088], [2.59, 8.597, 5.847], [10.284, 9.016, 6.126], [8.441, 7.936, 7.625], [7.505, 4.184, 11.718], [9.797, 1.327, 10.529], [6.064, 0.06, 6.569], [7.864, 3.404, 6.148], [1.165, 8.214, 6.555], [2.559, 4.74, 5.401], [1.379, 4.453, 7.904], [7.4, 1.022, 9.486], [4.325, -0.078, 12.412], [1.242, 4.994, 6.352], [0.971, 6.608, 6.384], [2.623, 6.765, 9.574], [9.371, 1.813, 12.04], [8.841, 0.342, 9.639], [5.701, 9.556, 10.354], [6.985, 4.123, 10.174], [9.262, 3.897, 6.813], [3.867, 6.323, 8.642], [1.153, 8.688, 10.764], [5.434, 0.229, 8.069], [4.122, 8.143, 6.254], [0.068, 6.765, 9.369], [6.134, 4.733, 8.942], [9.126, 5.378, 7.455], [7.634, 10.082, 6.412], [3.843, 5.244, 7.448], [3.411, 2.307, 17.435], [5.238, 7.411, 21.559], [5.236, 10.134, 21.366], [-0.051, 2.205, 17.805], [8.737, 7.41, 21.558], [6.989, 4.924, 23.32], [1.753, 7.473, 19.245], [1.729, 1.018, 17.614], [8.74, 10.134, 21.366], [-0.013, 2.484, 23.37], [8.737, 3.631, 22.947], [8.686, 4.7, 19.238], [7.074, 2.096, 17.978], [3.486, 4.925, 23.32], [8.735, 2.16, 21.558], [9.209, 6.735, 15.972], [3.486, 7.733, 23.372], [6.987, 2.483, 23.376], [8.828, 9.739, 19.153], [0.036, 0.942, 19.715], [0.645, 6.411, 14.992], [8.739, 8.88, 22.949], [-0.012, 7.733, 23.372], [-0.012, 10.175, 23.323], [8.715, 6.06, 17.771], [1.71, 4.623, 19.142], [6.936, 8.757, 19.512], [3.405, 2.252, 15.43], [6.987, 6.074, 19.688], [8.883, 0.771, 17.862], [0.186, 6.17, 19.809], [-0.014, 4.925, 23.32], [1.738, 3.63, 22.947], [6.951, 7.349, 17.939], [3.3, 6.136, 19.78], [8.639, 3.316, 17.658], [6.987, 10.173, 23.323], [3.576, 0.892, 19.758], [6.966, 3.559, 19.479], [8.739, 4.884, 21.363], [3.484, 3.624, 19.092], [1.738, 10.133, 21.366], [5.238, 4.885, 21.364], [5.238, 2.16, 21.56], [6.759, 0.805, 19.515], [5.238, 3.631, 22.947], [6.987, 6.296, 21.847], [1.676, 6.204, 17.778], [4.882, 9.912, 14.992], [8.883, 4.949, 15.117], [1.738, 2.159, 21.558], [1.636, 3.549, 17.331], [3.487, 2.484, 23.373], [3.487, 1.044, 21.848], [5.284, 4.691, 19.104], [6.988, 7.732, 23.374], [1.736, 4.884, 21.364], [1.738, 8.88, 22.948], [-0.03, 3.611, 19.347], [3.202, 8.916, 19.106], [-0.014, 6.295, 21.846], [5.238, 8.881, 22.949], [-0.014, 1.045, 21.847], [1.737, 7.411, 21.556], [3.487, 10.174, 23.324], [0.368, 8.955, 19.095], [5.379, 3.137, 17.514], [1.801, -0.015, 19.286], [5.7, 8.96, 17.362], [6.986, 1.045, 21.849], [3.487, 6.296, 21.846], [5.14, 9.9, 19.255], [6.413, 5.244, 14.889], [7.335, 7.167, 15.729], [6.803, 0.75, 16.252], [2.893, 1.258, 10.942], [8.953, -0.041, 15.757], [10.32, 8.696, 15.461], [10.31, 3.619, 14.687], [2.694, 5.718, 15.906], [4.579, 0.552, 17.502], [1.751, 4.085, 14.283], [8.613, 8.623, 17.535], [10.458, 2.706, 12.782], [5.54, 2.111, 12.552], [1.545, 4.149, 11.87], [3.656, 8.98, 13.87], [10.12, 2.023, 15.78], [2.631, 8.075, 15.441]]}, "run_times": ["melt and quench of 2 cells with the learned potential PET-MAD, 64 runs (161 atoms): 2,062 to 7,058 s each on 4 vCPUs (AMD EPYC, Intel Xeon).", "r²SCAN relaxation, 128 runs (161 atoms): 92 to 856 s each on 16 vCPUs (AMD EPYC, Intel Xeon).", "HSE06 single point, 4 runs (161 atoms): 427 to 442 s each on 16 vCPUs (AMD EPYC)."]}